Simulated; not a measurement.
{"formula": "C17H13CuIN3S", "space_group": "P-1", "property": "electric field gradients and quadrupole couplings", "method": {"name": "r²SCAN+rVV10", "program": "dft", "known_error": "In our tests on 74 crystals, 83 quadrupole couplings of various elements lay typically 10% from the measured ones, and within 25% four times in five, though small ones can be far off."}, "notes": ["The gradients are for atoms at rest. Vzz is the tensor's principal value of largest size. A coupling is the size of eQVzz/h, for the isotope's tabulated quadrupole moment Q (Stone, IAEA, INDC(NDS)-0833, 2021). A site's number counts its element's sites in the structure's order.", "Spin–orbit coupling is left out, which can move the gradients at and beside I. In our tests it moved some heavy elements' by next to nothing, and Bi's in Bi₂Se₃ by over half.", "Our tests had no ²H, and no ¹⁴N in a molecule. Where water or a CH₃, NH₃ or NH₄ group turns, a measured coupling is an average, and can be far smaller.", "The remaining notes are on the crystal's structure and ground state.", "r²SCAN binds monovalent Cu in halides too weakly against divalent Cu and the metal, by 0.3 to 0.5 eV for each Cu atom in our tests against measurement. So it makes the real CuCl, CuBr and CuI unstable, and halides with less Cu too stable.", "r²SCAN+rVV10 puts Cu's and Ag's filled d levels too high, so such a compound's gap is typically 0.6 to 1.1 eV too narrow, and can close."], "caution": "Some of these results are doubtful; see the notes after them.", "values": {"sites": {"N1": {"Vzz_1e21_V_per_m2": -7.2, "asymmetry": 0.16, "isotope": "14N", "quadrupole_coupling_size_MHz": 3.56, "highest_NQR_line_MHz": 2.81}, "N2": {"Vzz_1e21_V_per_m2": -3.18, "asymmetry": 0.9, "isotope": "14N", "quadrupole_coupling_size_MHz": 1.57, "highest_NQR_line_MHz": 1.53}, "N3": {"Vzz_1e21_V_per_m2": -7.49, "asymmetry": 0.18, "isotope": "14N", "quadrupole_coupling_size_MHz": 3.7, "highest_NQR_line_MHz": 2.94}, "H1": {"Vzz_1e21_V_per_m2": 2.84, "asymmetry": 0.06, "isotope": "2H", "quadrupole_coupling_size_MHz": 0.197, "highest_NQR_line_MHz": 0.151}, "H2": {"Vzz_1e21_V_per_m2": 2.92, "asymmetry": 0.06, "isotope": "2H", "quadrupole_coupling_size_MHz": 0.202, "highest_NQR_line_MHz": 0.154}, "H3": {"Vzz_1e21_V_per_m2": 2.79, "asymmetry": 0.06, "isotope": "2H", "quadrupole_coupling_size_MHz": 0.193, "highest_NQR_line_MHz": 0.147}, "H4": {"Vzz_1e21_V_per_m2": 2.77, "asymmetry": 0.06, "isotope": "2H", "quadrupole_coupling_size_MHz": 0.192, "highest_NQR_line_MHz": 0.147}, "H5": {"Vzz_1e21_V_per_m2": 2.83, "asymmetry": 0.07, "isotope": "2H", "quadrupole_coupling_size_MHz": 0.196, "highest_NQR_line_MHz": 0.15}, "H6": {"Vzz_1e21_V_per_m2": 2.85, "asymmetry": 0.16, "isotope": "2H", "quadrupole_coupling_size_MHz": 0.197, "highest_NQR_line_MHz": 0.156}, "H7": {"Vzz_1e21_V_per_m2": 2.92, "asymmetry": 0.08, "isotope": "2H", "quadrupole_coupling_size_MHz": 0.202, "highest_NQR_line_MHz": 0.155}, "H8": {"Vzz_1e21_V_per_m2": 2.8, "asymmetry": 0.05, "isotope": "2H", "quadrupole_coupling_size_MHz": 0.194, "highest_NQR_line_MHz": 0.148}, "H9": {"Vzz_1e21_V_per_m2": 2.78, "asymmetry": 0.07, "isotope": "2H", "quadrupole_coupling_size_MHz": 0.192, "highest_NQR_line_MHz": 0.148}, "H10": {"Vzz_1e21_V_per_m2": 2.83, "asymmetry": 0.05, "isotope": "2H", "quadrupole_coupling_size_MHz": 0.196, "highest_NQR_line_MHz": 0.149}, "H11": {"Vzz_1e21_V_per_m2": 2.92, "asymmetry": 0.05, "isotope": "2H", "quadrupole_coupling_size_MHz": 0.202, "highest_NQR_line_MHz": 0.154}, "H12": {"Vzz_1e21_V_per_m2": 2.75, "asymmetry": 0.05, "isotope": "2H", "quadrupole_coupling_size_MHz": 0.19, "highest_NQR_line_MHz": 0.145}, "H13": {"Vzz_1e21_V_per_m2": 2.82, "asymmetry": 0.06, "isotope": "2H", "quadrupole_coupling_size_MHz": 0.195, "highest_NQR_line_MHz": 0.149}, "Cu": {"Vzz_1e21_V_per_m2": 5.27, "asymmetry": 0.07, "Vzz_axis": "at 77° to its shortest bond (to N)", "isotope": "63Cu", "quadrupole_coupling_size_MHz": 28.0, "highest_NQR_line_MHz": 14.0}, "C1": {"Vzz_1e21_V_per_m2": 2.81, "asymmetry": 0.41}, "C2": {"Vzz_1e21_V_per_m2": -2.17, "asymmetry": 0.94}, "C3": {"Vzz_1e21_V_per_m2": 2.87, "asymmetry": 0.13}, "C4": {"Vzz_1e21_V_per_m2": 2.41, "asymmetry": 0.38}, "C5": {"Vzz_1e21_V_per_m2": -2.64, "asymmetry": 0.64}, "C6": {"Vzz_1e21_V_per_m2": 3.08, "asymmetry": 0.33}, "C7": {"Vzz_1e21_V_per_m2": 4.12, "asymmetry": 0.08}, "C8": {"Vzz_1e21_V_per_m2": 2.92, "asymmetry": 0.71}, "C9": {"Vzz_1e21_V_per_m2": 2.09, "asymmetry": 0.99}, "C10": {"Vzz_1e21_V_per_m2": 3.61, "asymmetry": 0.15}, "C11": {"Vzz_1e21_V_per_m2": 2.35, "asymmetry": 0.11}, "C12": {"Vzz_1e21_V_per_m2": -3.3, "asymmetry": 0.67}, "C13": {"Vzz_1e21_V_per_m2": 2.93, "asymmetry": 0.13}, "C14": {"Vzz_1e21_V_per_m2": 2.96, "asymmetry": 0.13}, "C15": {"Vzz_1e21_V_per_m2": 3.66, "asymmetry": 0.15}, "C16": {"Vzz_1e21_V_per_m2": 2.89, "asymmetry": 0.67}, "C17": {"Vzz_1e21_V_per_m2": 3.19, "asymmetry": 0.13}, "S": {"Vzz_1e21_V_per_m2": 19.1, "asymmetry": 0.26, "isotope": "33S", "quadrupole_coupling_size_MHz": 32.0, "highest_NQR_line_MHz": 16.2}, "I": {"Vzz_1e21_V_per_m2": 19.9, "asymmetry": 0.27, "isotope": "127I", "quadrupole_coupling_size_MHz": 332, "highest_NQR_line_MHz": 98.1}}}, "structure": {"cell": {"a": 7.705, "b": 9.156, "c": 13.095, "alpha": 85.08, "beta": 72.64, "gamma": 67.89}, "sites": [["N", "2i", 0.0208, 0.4925, 0.2649], ["N", "2i", 0.2072, 0.9832, 0.9111], ["N", "2i", 0.2938, 0.3289, 0.5844], ["H", "2i", 0.0868, 0.0866, 0.5006], ["H", "2i", 0.0743, 0.7586, 0.7873], ["H", "2i", 0.1462, 0.5886, 0.9375], ["H", "2i", 0.2033, 0.748, 0.3611], ["H", "2i", 0.2103, 0.456, 0.1122], ["H", "2i", 0.2293, 0.0883, 0.9019], ["H", "2i", 0.2665, 0.6783, 0.0722], ["H", "2i", 0.3118, 0.0531, 0.311], ["H", "2i", 0.302, 0.9393, 0.0467], ["H", "2i", 0.3458, 0.7896, 0.6447], ["H", "2i", 0.4001, 0.1771, 0.1359], ["H", "2i", 0.4826, 0.4886, 0.3057], ["H", "2i", 0.476, 0.8803, 0.4654], ["Cu", "2i", 0.1645, 0.2763, 0.7364], ["C", "2i", 0.0054, 0.2074, 0.4845], ["C", "2i", 0.0312, 0.5743, 0.6397], ["C", "2i", 0.0705, 0.2674, 0.3818], ["C", "2i", 0.1244, 0.7949, 0.846], ["C", "2i", 0.1439, 0.9428, 0.835], ["C", "2i", 0.1541, 0.7013, 0.4388], ["C", "2i", 0.1646, 0.701, 0.9304], ["C", "2i", 0.1731, 0.4022, 0.1886], ["C", "2i", 0.1991, 0.4783, 0.559], ["C", "2i", 0.231, 0.176, 0.2992], ["C", "2i", 0.232, 0.7487, 0.0053], ["C", "2i", 0.2518, 0.892, 0.993], ["C", "2i", 0.2612, 0.5418, 0.4587], ["C", "2i", 0.2807, 0.2441, 0.2024], ["C", "2i", 0.4293, 0.4432, 0.3832], ["C", "2i", 0.4515, 0.2388, 0.5114], ["C", "2i", 0.4758, 0.7087, 0.5899], ["S", "2i", 0.088, 0.0691, 0.7359], ["I", "2i", 0.3979, 0.2722, 0.8478]], "relaxed_in": "r²SCAN+rVV10", "starting_structure": "a measured one from the Crystallography Open Database"}, "ground_state": {"method": "r²SCAN+rVV10", "program": "dft", "energy_above_hull_meV_per_atom": 193, "magnetic_order": "none"}, "notes_on_the_results": {"notes": ["By Löwdin's projections, Cu's d orbitals hold 9.75 electrons, and dxy + dx²−y² − (dxz + dyz)/2 − dz² is +0.01, with z along the axis of Vzz. These counts move charge from anions to cations, so they compare only between sites with like neighbours, and to about 0.03 electron. A positive imbalance makes Vzz more positive, but uneven p orbitals, which aren't counted, often outweigh it.", "Where the asymmetry is near 1, Vzz's sign and axis say little."]}, "run_times": {"this_property": ["r²SCAN+rVV10 single point with electric field gradients (72 atoms, 60 k-points): 41 s on 16 vCPUs (Intel Xeon).", "r²SCAN+rVV10 single point (72 atoms, 60 k-points): 67 s on 16 vCPUs (Intel Xeon).", "Together these used 29 vCPU-minutes."]}}